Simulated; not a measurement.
{"formula": "CsV3F9", "space_group": "P6/mmm", "property": "magnetic ground state among collinear orders", "method": {"name": "r²SCAN+U (U = 1 eV on V)", "program": "dft", "known_error": "On oxides and halides with a U in our tests, it told rightly whether a magnet has a net moment or is an antiferromagnet in 158 of 184, missed measured ordered moments by 0.3 μB on average, and gave an order to 10 of 11 that really have none. Its competing phases and elements may have used any of our builds. Put on one zero, their energies agreed within 0.13 meV per atom in nine of ten, but about one magnetic run in fifty ended in another state."}, "notes": ["The moments are spins alone, and a site's is that within a sphere whose radius is about 0.4 of its atom's shortest bond.", "The polarisation is averaged over about 0.1 eV."], "caution": "Some of these results are doubtful; see the notes after them.", "structure": {"cell": {"a": 7.543, "c": 3.92}, "sites": [["Cs", "1a", 0, 0, 0], ["V", "3g", 0.5, 0, 0.5], ["F", "3f", 0.5, 0, 0], ["F", "6m", 0.2031, 0.4062, 0.5]], "relaxed_in": "r²SCAN+U (U = 1 eV on V)", "starting_structure": "a calculated one from the Alexandria database"}, "values": {"magnetic_order": "ferromagnetic", "kind_of_order_is_decided_in_this_method": true, "net_moment_μB_per_formula_unit": 7.0, "magnetisation_T": 0.42, "site_moments_μB": {"V": 1.79}, "spin_polarisation_at_fermi_level_percent": 100, "whole_band_gap_of_the_insulating_spin_eV": 7.02, "list_of_orders": [{"order": "parallel spins", "energy_meV_per_magnetic_atom": 0}, {"order": "spins opposed in none of the V–V pairs at 3.77 Å, half at 3.92 Å and none at 6.53 Å", "energy_meV_per_magnetic_atom": 10.1}, {"order": "spins opposed in 2/3 of the V–V pairs at 3.77 Å, none at 3.92 Å and 2/3 at 6.53 Å", "energy_meV_per_magnetic_atom": 12.9}, {"order": "spins opposed in 2/3 of the V–V pairs at 3.77 Å, none at 3.92 Å and 1/3 at 6.53 Å", "energy_meV_per_magnetic_atom": 16.6}]}, "ground_state": {"method": "r²SCAN+U", "program": "dft", "energy_above_hull_meV_per_atom": 0}, "notes_on_the_results": {"notes": ["By their coarse meshes of k-points, the list's energies can be several meV off.", "The pairs that F bridges at over 140° are V–F–V at 3.77 Å (144°) and 3.92 Å (180°).", "This is the lowest state found from eight collinear starts. The list's distances and energies, per V, are from rougher runs with fewer k-points, on the structure relaxed from parallel spins. With the two compared states relaxed and with the full k-points, the best other state (spins opposed in 2/3 of the pairs at 3.77 Å, none at 3.92 Å and 2/3 at 6.53 Å) lies 8.1 meV per V higher. The list leaves out further states, from +17.8 up.", "The electrons with a U may settle in several states, and this is the lowest that a search found in this cell.", "It is a half-metal, with its gap in the minority spin.", "The crystal comes out as a metal with its U, which suits insulators: a U favours moments, and an order of charges or orbitals that would open a gap can be missed."]}}